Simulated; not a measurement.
{"material": "amorphous Ta₁O₂.₁₄N₀.₂₄ on InAlAs₂", "family": "amorphous insulators on silicon, germanium and other cubic channels", "design": {"channel": "InAlAs2", "host": "Ta", "guest": "Ta", "share": 0.5, "nitrogen": 0.1}, "what": "one periodic stack of amorphous Ta₁O₂.₁₄N₀.₂₄ and InAlAs₂(001), with two interfaces", "formula": "Al24In24Ta41As40N11O98", "method": "A stack is periodic, with two abrupt interfaces on InAlAs₂(001), and has no native oxide, interlayer, hydrogen or fixed charge. Both of the channel's faces end in Al and In. The insulator has just enough extra anions to take the electrons of the faces' cut bonds. The channel is an unstrained, ordered cell of eight atoms, and not a random alloy. The insulator was melted and quenched between the faces by the learned potential PET-MAD, with every mass set to 25 u, under restraints that keep the channel whole, its back bonds free of anions, the anions apart and the film unpolarised. Then r²SCAN relaxed it for up to about eight steps at one k-point, with the channel's inner planes held, and lined up the two sides by the potentials at their atoms. The insulator's edges are medians over 6 cells of the glass alone, which PET-MAD quenched and r²SCAN relaxed. They are from PBE0 with 1/ε∞ of exact exchange, in one snapshot of PET-MAD's zero-point and 300 K vibrations. The channel's edges are HSE06's at r²SCAN's lattice, with the valence edge raised as spin–orbit coupling raises r²SCAN's. The code is our DFT code, but for the channel's lattice and spin–orbit shift and the glass's ε∞, which are VASP's.", "check_against_measurements": {"summary": "This method failed its check, against internal photoemission from one group on 12 channels and photoemission from seven groups on silicon. Between channels, a change in the insulator's conduction edge over the channel's valence edge was 0.68 eV off (root mean square), where 0.5 was allowed and predicting no change gives 0.70. A change of insulator was 0.69 eV off for electrons, against 0.64, and 0.87 for holes, against 0.92. Without silica, both were about twice as far off as predicting no change. Against internal photoemission, the conduction edges of insulators other than silica lay 0.5 eV too low on silicon, on average, and 0.5 eV too high on germanium. Barriers for holes were 0.7 eV too high on average, and Al₂O₃'s and HfO₂'s on silicon 0.9 to 2.3 eV too high. Nine of the alloy channels weren't compared, SiGe among them. The channel's gap, which the barrier for electrons subtracts, is unchecked, as are the density, the permittivity and the bonds.", "properties": {}}, "caveats": ["The potential feels no long-range field, and it sets where the ions near the interface end up, and so the interface's dipole. Melting eight pairs again in r²SCAN moved their mean barriers by up to 0.7 eV, and the standard errors leave that out.", "A stack has a gap if r²SCAN gives it over 0.3 eV at its one k-point. The others are averaged in, and the mean is unsound if they are the majority.", "By our own rule, a cell is partly crystallised if its cations' strongest Bragg peak is over half a perfect crystal's. Glassy ones have 0.15 to 0.4 of it, and some lie between.", "The hybrid's gaps of these glasses can miss those of real films by about 2 eV either way. Silica's is 9.9 eV against a measured 8.9 (Afanas'ev and Stesmans, 2000)."], "this_stack": {"electron_barrier_ev": 0.704, "hole_barrier_ev": 2.718, "r2scan_gap_at_one_k_point_ev": 1.577}, "mean_of_all_stacks": {"electron_barrier_ev": 0.76, "hole_barrier_ev": 2.661, "percent_with_a_gap": 100.0}, "partly_crystallised": false, "strongest_bragg_peak_of_the_cations": 0.189, "mean_atom_of_the_channel_faces": {"bonds_to_insulator_anions": 2.188, "bonds_to_insulator_cations": 0.25, "bonds_along_the_face": 0.0, "share_with_under_four_bonds": 0.062}, "largest_force_left_ev_angstrom": 0.055, "quench_ps": 14.1, "structure_from_learned_potential": {"lattice_angstrom": [[11.771, 0.0, 0.0], [0.0, 11.771, 0.0], [0.0, 0.0, 32.952]], "sites_fractional": [["Al", 0.0418, 0.9917, 0.4605], ["In", 0.2211, 0.2381, 0.4473], ["Al", 0.9856, 0.4985, 0.4397], ["In", 0.2743, 0.7563, 0.4377], ["Al", 0.4693, 0.9938, 0.4471], ["In", 0.8154, 0.2652, 0.4486], ["Al", 0.5485, 0.5241, 0.4522], ["In", 0.7265, 0.7501, 0.4436], ["As", 0.1166, 0.3802, 0.3977], ["As", 0.3837, 0.1405, 0.4035], ["As", 0.1133, 0.8699, 0.4017], ["As", 0.4124, 0.6209, 0.4023], ["As", 0.6351, 0.3702, 0.4088], ["As", 0.9138, 0.1202, 0.4017], ["As", 0.604, 0.888, 0.4015], ["As", 0.8764, 0.636, 0.4004], ["Al", 0.0023, 0.2513, 0.3555], ["In", 0.2508, 0.0044, 0.3588], ["Al", 0.0002, 0.751, 0.3563], ["In", 0.2595, 0.5042, 0.3577], ["Al", 0.5089, 0.258, 0.3599], ["In", 0.7589, 0.0124, 0.3595], ["Al", 0.5049, 0.7546, 0.3557], ["In", 0.7474, 0.4976, 0.3576], ["As", 0.1142, 0.125, 0.3126], ["As", 0.3858, 0.375, 0.3126], ["As", 0.1142, 0.625, 0.3126], ["As", 0.3858, 0.875, 0.3126], ["As", 0.6142, 0.125, 0.3126], ["As", 0.8858, 0.375, 0.3126], ["As", 0.6142, 0.625, 0.3126], ["As", 0.8858, 0.875, 0.3126], ["Al", 0.0, 0.0, 0.2679], ["In", 0.25, 0.25, 0.2679], ["Al", 0.0, 0.5, 0.2679], ["In", 0.25, 0.75, 0.2679], ["Al", 0.5, 0.0, 0.2679], ["In", 0.75, 0.25, 0.2679], ["Al", 0.5, 0.5, 0.2679], ["In", 0.75, 0.75, 0.2679], ["As", 0.1142, 0.375, 0.2233], ["As", 0.3858, 0.125, 0.2233], ["As", 0.1142, 0.875, 0.2233], ["As", 0.3858, 0.625, 0.2233], ["As", 0.6142, 0.375, 0.2233], ["As", 0.8858, 0.125, 0.2233], ["As", 0.6142, 0.875, 0.2233], ["As", 0.8858, 0.625, 0.2233], ["Al", 0.0, 0.25, 0.1786], ["In", 0.25, 0.0, 0.1786], ["Al", 0.0, 0.75, 0.1786], ["In", 0.25, 0.5, 0.1786], ["Al", 0.5, 0.25, 0.1786], ["In", 0.75, 0.0, 0.1786], ["Al", 0.5, 0.75, 0.1786], ["In", 0.75, 0.5, 0.1786], ["As", 0.1142, 0.125, 0.134], ["As", 0.3858, 0.375, 0.134], ["As", 0.1142, 0.625, 0.134], ["As", 0.3858, 0.875, 0.134], ["As", 0.6142, 0.125, 0.134], ["As", 0.8858, 0.375, 0.134], ["As", 0.6142, 0.625, 0.134], ["As", 0.8858, 0.875, 0.134], ["Al", 0.0003, 0.0008, 0.0906], ["In", 0.2553, 0.2467, 0.0893], ["Al", 0.999, 0.503, 0.0909], ["In", 0.2432, 0.7622, 0.0859], ["Al", 0.4981, 0.002, 0.0892], ["In", 0.7444, 0.2553, 0.0894], ["Al", 0.4983, 0.5045, 0.0897], ["In", 0.7523, 0.7494, 0.0868], ["As", 0.1023, 0.3652, 0.0529], ["As", 0.3915, 0.1255, 0.0405], ["As", 0.0969, 0.8837, 0.041], ["As", 0.3927, 0.6329, 0.0448], ["As", 0.6086, 0.3811, 0.0421], ["As", 0.8905, 0.1331, 0.0471], ["As", 0.6027, 0.8721, 0.0459], ["As", 0.8976, 0.6268, 0.0419], ["Al", 0.0033, 0.2328, 0.9931], ["In", 0.2108, 0.0422, 0.0019], ["Al", 0.9969, 0.7252, 0.9801], ["In", 0.2421, 0.4944, 0.0154], ["Al", 0.4659, 0.2865, 0.9974], ["In", 0.7455, 0.0071, 0.0112], ["Al", 0.5092, 0.733, 0.9876], ["In", 0.7781, 0.4745, 0.0024], ["Ta", 0.337, 0.8202, 0.6092], ["Ta", 0.6751, 0.7519, 0.6325], ["Ta", 0.4375, 0.077, 0.6331], ["Ta", 0.5962, 0.6451, 0.803], ["O", 0.6279, 0.2957, 0.5666], ["O", 0.978, 0.3757, 0.558], ["O", 0.124, 0.6652, 0.7025], ["O", 0.4608, 0.9182, 0.6154], ["Ta", 0.2863, 0.2592, 0.5536], ["Ta", 0.5101, 0.4135, 0.542], ["Ta", 0.2046, 0.9688, 0.871], ["O", 0.4676, 0.9257, 0.8156], ["O", 0.0979, 0.8441, 0.8744], ["O", 0.8209, 0.3799, 0.8081], ["O", 0.1497, 0.457, 0.9582], ["O", 0.8875, 0.923, 0.5616], ["O", 0.2749, 0.1017, 0.5362], ["O", 0.3993, 0.1463, 0.6814], ["Ta", 0.752, 0.962, 0.7958], ["O", 0.4651, 0.5503, 0.6627], ["O", 0.4815, 0.622, 0.9512], ["O", 0.0484, 0.9033, 0.6251], ["O", 0.3184, 0.3711, 0.6634], ["O", 0.8824, 0.8146, 0.9649], ["N", 0.7391, 0.006, 0.9447], ["N", 0.7382, 0.1786, 0.4977], ["Ta", 0.6906, 0.6817, 0.5379], ["Ta", 0.267, 0.8078, 0.946], ["O", 0.9768, 0.6622, 0.6335], ["Ta", 0.5186, 0.2774, 0.8951], ["Ta", 0.7486, 0.2478, 0.8219], ["Ta", 0.2014, 0.8014, 0.7142], ["O", 0.6649, 0.0077, 0.8406], ["Ta", 0.6839, 0.797, 0.7255], ["Ta", 0.4857, 0.356, 0.779], ["O", 0.1672, 0.3496, 0.8398], ["N", 0.3809, 0.4154, 0.5776], ["Ta", 0.8393, 0.0595, 0.5341], ["O", 0.2014, 0.9519, 0.9375], ["O", 0.3501, 0.9182, 0.4679], ["O", 0.5951, 0.1233, 0.6372], ["Ta", 0.2143, 0.3146, 0.9451], ["O", 0.0648, 0.3199, 0.9097], ["O", 0.9396, 0.364, 0.9815], ["Ta", 0.6073, 0.5161, 0.6922], ["Ta", 0.2925, 0.2581, 0.7031], ["O", 0.8062, 0.1167, 0.7945], ["O", 0.3608, 0.9521, 0.8868], ["O", 0.9219, 0.9663, 0.8907], ["O", 0.4667, 0.4693, 0.4915], ["O", 0.8792, 0.2005, 0.8686], ["O", 0.267, 0.7976, 0.6593], ["O", 0.3803, 0.2556, 0.7509], ["Ta", 0.7431, 0.8385, 0.9354], ["O", 0.9403, 0.1434, 0.9539], ["N", 0.8265, 0.2701, 0.6333], ["O", 0.2676, 0.0113, 0.6314], ["Ta", 0.5177, 0.9668, 0.8687], ["O", 0.5293, 0.4136, 0.7272], ["O", 0.2733, 0.8753, 0.56], ["O", 0.9825, 0.4813, 0.7107], ["O", 0.1818, 0.1469, 0.6926], ["O", 0.5298, 0.0456, 0.4907], ["O", 0.0529, 0.7422, 0.5594], ["O", 0.6718, 0.8005, 0.7899], ["Ta", 0.9442, 0.8175, 0.8581], ["O", 0.7551, 0.6033, 0.8166], ["O", 0.7271, 0.8026, 0.5034], ["O", 0.8225, 0.6825, 0.5667], ["O", 0.6198, 0.2608, 0.7893], ["O", 0.7139, 0.9595, 0.7412], ["O", 0.1644, 0.0767, 0.468], ["N", 0.1316, 0.1128, 0.8659], ["Ta", 0.3498, 0.5048, 0.6272], ["O", 0.8028, 0.4769, 0.9401], ["O", 0.6834, 0.0599, 0.5609], ["O", 0.1073, 0.8957, 0.4985], ["O", 0.403, 0.1762, 0.5936], ["O", 0.893, 0.8928, 0.8114], ["O", 0.602, 0.3731, 0.6495], ["Ta", 0.8808, 0.3655, 0.6797], ["O", 0.9342, 0.4631, 0.8742], ["O", 0.15, 0.7321, 0.972], ["O", 0.5353, 0.2652, 0.9513], ["O", 0.0301, 0.1361, 0.6343], ["O", 0.9708, 0.673, 0.837], ["O", 0.6667, 0.274, 0.872], ["Ta", 0.6671, 0.2603, 0.6213], ["O", 0.3284, 0.7261, 0.9031], ["N", 0.1531, 0.1986, 0.9776], ["O", 0.5956, 0.865, 0.901], ["O", 0.1621, 0.5197, 0.5501], ["Ta", 0.2453, 0.9623, 0.5101], ["N", 0.9481, 0.3731, 0.4714], ["O", 0.6511, 0.7551, 0.9697], ["O", 0.9231, 0.1631, 0.5617], ["O", 0.3687, 0.6675, 0.601], ["O", 0.9856, 0.6106, 0.9453], ["O", 0.3403, 0.358, 0.9831], ["O", 0.0093, 0.4924, 0.788], ["O", 0.4449, 0.2921, 0.8373], ["O", 0.11, 0.9279, 0.7048], ["O", 0.7547, 0.4436, 0.6998], ["Ta", 0.6024, 0.1522, 0.5238], ["O", 0.6194, 0.6307, 0.7365], ["O", 0.0158, 0.2542, 0.7986], ["Ta", 0.3142, 0.3946, 0.8484], ["Ta", 0.9595, 0.4611, 0.9335], ["Ta", 0.8544, 0.0876, 0.9138], ["Ta", 0.4433, 0.5995, 0.8976], ["O", 0.266, 0.7132, 0.4985], ["Ta", 0.0567, 0.5618, 0.6633], ["Ta", 0.1249, 0.0245, 0.6558], ["O", 0.9311, 0.2704, 0.7218], ["O", 0.9163, 0.0215, 0.4865], ["Ta", 0.3538, 0.8409, 0.7852], ["O", 0.4471, 0.711, 0.7881], ["O", 0.3928, 0.8276, 0.9785], ["Ta", 0.137, 0.6522, 0.5227], ["O", 0.326, 0.2922, 0.9015], ["O", 0.687, 0.6004, 0.6484], ["N", 0.0054, 0.4036, 0.6407], ["O", 0.5099, 0.1161, 0.8885], ["N", 0.2024, 0.3155, 0.5065], ["O", 0.1747, 0.3468, 0.7348], ["Ta", 0.9445, 0.8073, 0.5962], ["O", 0.8181, 0.7505, 0.711], ["O", 0.3497, 0.4433, 0.796], ["Ta", 0.0624, 0.4116, 0.5118], ["O", 0.5443, 0.6607, 0.8591], ["N", 0.5986, 0.814, 0.6761], ["O", 0.8139, 0.772, 0.8875], ["O", 0.4959, 0.4449, 0.8933], ["O", 0.1642, 0.2672, 0.5889], ["O", 0.6178, 0.5294, 0.5518], ["O", 0.6464, 0.6142, 0.4762], ["O", 0.8127, 0.829, 0.6303], ["O", 0.1993, 0.5492, 0.6369], ["O", 0.2125, 0.7621, 0.77], ["Ta", 0.0486, 0.2424, 0.8569], ["Ta", 0.993, 0.2739, 0.6033], ["N", 0.0583, 0.5688, 0.4823], ["Ta", 0.8943, 0.5311, 0.8255], ["O", 0.35, 0.8808, 0.7307], ["O", 0.6041, 0.7554, 0.5789], ["O", 0.4642, 0.2595, 0.5213], ["Ta", 0.0317, 0.3602, 0.7557], ["O", 0.5638, 0.4909, 0.8009], ["O", 0.3021, 0.5311, 0.8767], ["O", 0.2465, 0.9334, 0.8182]]}, "structure_after_r2scan": {"lattice_angstrom": [[11.771, 0.0, 0.0], [0.0, 11.771, 0.0], [0.0, 0.0, 32.952]], "sites_fractional": [["Al", 0.0313, 0.9781, 0.459], ["In", 0.2122, 0.2268, 0.4472], ["Al", 0.9797, 0.4895, 0.4389], ["In", 0.2669, 0.7466, 0.4367], ["Al", 0.4604, 0.9839, 0.4469], ["In", 0.8072, 0.2582, 0.4483], ["Al", 0.5382, 0.5158, 0.452], ["In", 0.7186, 0.7429, 0.4446], ["As", 0.1147, 0.3749, 0.3976], ["As", 0.3785, 0.1342, 0.4042], ["As", 0.1096, 0.8629, 0.4007], ["As", 0.4093, 0.6169, 0.4016], ["As", 0.629, 0.3646, 0.4089], ["As", 0.9119, 0.1153, 0.4019], ["As", 0.6006, 0.8835, 0.4021], ["As", 0.8721, 0.633, 0.4015], ["Al", 0.9996, 0.2483, 0.3553], ["In", 0.2472, 1.0, 0.3583], ["Al", 0.9953, 0.7461, 0.3557], ["In", 0.2562, 0.5012, 0.3573], ["Al", 0.5044, 0.2534, 0.3597], ["In", 0.7559, 0.0081, 0.3596], ["Al", 0.5028, 0.752, 0.3557], ["In", 0.7438, 0.4942, 0.3579], ["As", 0.1142, 0.125, 0.3126], ["As", 0.3858, 0.375, 0.3126], ["As", 0.1142, 0.625, 0.3126], ["As", 0.3858, 0.875, 0.3126], ["As", 0.6142, 0.125, 0.3126], ["As", 0.8858, 0.375, 0.3126], ["As", 0.6142, 0.625, 0.3126], ["As", 0.8858, 0.875, 0.3126], ["Al", 0.0, 0.0, 0.2679], ["In", 0.25, 0.25, 0.2679], ["Al", 0.0, 0.5, 0.2679], ["In", 0.25, 0.75, 0.2679], ["Al", 0.5, 0.0, 0.2679], ["In", 0.75, 0.25, 0.2679], ["Al", 0.5, 0.5, 0.2679], ["In", 0.75, 0.75, 0.2679], ["As", 0.1142, 0.375, 0.2233], ["As", 0.3858, 0.125, 0.2233], ["As", 0.1142, 0.875, 0.2233], ["As", 0.3858, 0.625, 0.2233], ["As", 0.6142, 0.375, 0.2233], ["As", 0.8858, 0.125, 0.2233], ["As", 0.6142, 0.875, 0.2233], ["As", 0.8858, 0.625, 0.2233], ["Al", 0.0, 0.25, 0.1786], ["In", 0.25, 0.0, 0.1786], ["Al", 0.0, 0.75, 0.1786], ["In", 0.25, 0.5, 0.1786], ["Al", 0.5, 0.25, 0.1786], ["In", 0.75, 0.0, 0.1786], ["Al", 0.5, 0.75, 0.1786], ["In", 0.75, 0.5, 0.1786], ["As", 0.1142, 0.125, 0.134], ["As", 0.3858, 0.375, 0.134], ["As", 0.1142, 0.625, 0.134], ["As", 0.3858, 0.875, 0.134], ["As", 0.6142, 0.125, 0.134], ["As", 0.8858, 0.375, 0.134], ["As", 0.6142, 0.625, 0.134], ["As", 0.8858, 0.875, 0.134], ["Al", 0.0018, 0.9977, 0.0902], ["In", 0.2534, 0.2468, 0.0897], ["Al", 0.9998, 0.5017, 0.0903], ["In", 0.2447, 0.7589, 0.0861], ["Al", 0.4979, 0.9998, 0.0897], ["In", 0.7441, 0.2551, 0.0894], ["Al", 0.4989, 0.5015, 0.0889], ["In", 0.7547, 0.7468, 0.0873], ["As", 0.0976, 0.3593, 0.0518], ["As", 0.3844, 0.1187, 0.0412], ["As", 0.0951, 0.8743, 0.0407], ["As", 0.3899, 0.6277, 0.0432], ["As", 0.6059, 0.3749, 0.0401], ["As", 0.8872, 0.1279, 0.0472], ["As", 0.597, 0.8619, 0.0473], ["As", 0.8989, 0.6258, 0.0404], ["Al", 0.9957, 0.2208, 0.9917], ["In", 0.2066, 0.0317, 0.0011], ["Al", 0.0001, 0.7212, 0.9768], ["In", 0.2387, 0.4871, 0.0142], ["Al", 0.4586, 0.2732, 0.9978], ["In", 0.7354, 0.0012, 0.014], ["Al", 0.513, 0.7233, 0.9876], ["In", 0.7768, 0.4722, 0.0022], ["Ta", 0.3167, 0.8071, 0.609], ["Ta", 0.6635, 0.7305, 0.6324], ["Ta", 0.4262, 0.0586, 0.6317], ["Ta", 0.5792, 0.6235, 0.8026], ["O", 0.6158, 0.2827, 0.5652], ["O", 0.9637, 0.3631, 0.5574], ["O", 0.1014, 0.6486, 0.7022], ["O", 0.4446, 0.8994, 0.6138], ["Ta", 0.2739, 0.2449, 0.5528], ["Ta", 0.4965, 0.4005, 0.5409], ["Ta", 0.1812, 0.9518, 0.8731], ["O", 0.4457, 0.9025, 0.8149], ["O", 0.0696, 0.8363, 0.8763], ["O", 0.799, 0.3586, 0.8124], ["O", 0.1424, 0.4452, 0.9565], ["O", 0.8738, 0.9096, 0.5612], ["O", 0.2648, 0.0881, 0.5361], ["O", 0.3851, 0.1249, 0.6801], ["Ta", 0.7269, 0.9417, 0.7941], ["O", 0.4518, 0.5298, 0.6611], ["O", 0.4998, 0.6061, 0.9523], ["O", 0.0348, 0.8834, 0.6241], ["O", 0.304, 0.3523, 0.6624], ["O", 0.8842, 0.8093, 0.9615], ["N", 0.7254, 0.0016, 0.9481], ["N", 0.7273, 0.1647, 0.4961], ["Ta", 0.6764, 0.6679, 0.5374], ["Ta", 0.2772, 0.801, 0.9412], ["O", 0.9604, 0.6452, 0.632], ["Ta", 0.4991, 0.2497, 0.8963], ["Ta", 0.7314, 0.221, 0.8226], ["Ta", 0.1802, 0.7835, 0.7141], ["O", 0.6346, 0.9927, 0.8365], ["Ta", 0.658, 0.7767, 0.7236], ["Ta", 0.4733, 0.3328, 0.7769], ["O", 0.151, 0.3336, 0.8389], ["N", 0.3665, 0.4006, 0.5771], ["Ta", 0.8281, 0.045, 0.5323], ["O", 0.1982, 0.9493, 0.9352], ["O", 0.3406, 0.9069, 0.4677], ["O", 0.5834, 0.1028, 0.637], ["Ta", 0.2074, 0.303, 0.9446], ["O", 0.0566, 0.3043, 0.9094], ["O", 0.9311, 0.3513, 0.9794], ["Ta", 0.5933, 0.4967, 0.6906], ["Ta", 0.2792, 0.2383, 0.7015], ["O", 0.7917, 0.0929, 0.7943], ["O", 0.3428, 0.8931, 0.8881], ["O", 0.8781, 0.9452, 0.89], ["O", 0.4547, 0.4576, 0.4905], ["O", 0.8656, 0.187, 0.8685], ["O", 0.2513, 0.781, 0.6606], ["O", 0.3682, 0.2317, 0.7494], ["Ta", 0.7425, 0.8342, 0.9344], ["O", 0.936, 0.1256, 0.9525], ["N", 0.8132, 0.2502, 0.6319], ["O", 0.2533, 0.991, 0.6302], ["Ta", 0.4956, 0.9413, 0.8683], ["O", 0.518, 0.391, 0.7256], ["O", 0.2551, 0.8591, 0.5591], ["O", 0.9664, 0.4593, 0.7095], ["O", 0.168, 0.1283, 0.6907], ["O", 0.5185, 0.0319, 0.4915], ["O", 0.0355, 0.7279, 0.5576], ["O", 0.6475, 0.7793, 0.7883], ["Ta", 0.9199, 0.7947, 0.8575], ["O", 0.7403, 0.584, 0.8135], ["O", 0.7086, 0.7942, 0.505], ["O", 0.809, 0.6676, 0.566], ["O", 0.6057, 0.2373, 0.7884], ["O", 0.6884, 0.9385, 0.7395], ["O", 0.1524, 0.0644, 0.4693], ["N", 0.1105, 0.0957, 0.8655], ["Ta", 0.3331, 0.4897, 0.6261], ["O", 0.8008, 0.4733, 0.9396], ["O", 0.6736, 0.0492, 0.5604], ["O", 0.0977, 0.8778, 0.4959], ["O", 0.3919, 0.1616, 0.5935], ["O", 0.8641, 0.8667, 0.8107], ["O", 0.5897, 0.3514, 0.6485], ["Ta", 0.8639, 0.3444, 0.6788], ["O", 0.9276, 0.4461, 0.8733], ["O", 0.1514, 0.7373, 0.9674], ["O", 0.5193, 0.2303, 0.9517], ["O", 0.0181, 0.1177, 0.632], ["O", 0.9558, 0.6531, 0.8363], ["O", 0.648, 0.2282, 0.8732], ["Ta", 0.6532, 0.2396, 0.6195], ["O", 0.3295, 0.684, 0.9081], ["N", 0.1465, 0.1883, 0.9771], ["O", 0.593, 0.8555, 0.8995], ["O", 0.1511, 0.5103, 0.5497], ["Ta", 0.2328, 0.9502, 0.5086], ["N", 0.9395, 0.3668, 0.4714], ["O", 0.6543, 0.7537, 0.97], ["O", 0.9151, 0.1483, 0.559], ["O", 0.347, 0.6519, 0.6016], ["O", 0.9863, 0.6024, 0.9439], ["O", 0.3361, 0.3487, 0.9813], ["O", 0.9875, 0.471, 0.7863], ["O", 0.4346, 0.2755, 0.8363], ["O", 0.0918, 0.9115, 0.7042], ["O", 0.7402, 0.4255, 0.6999], ["Ta", 0.5921, 0.1402, 0.5231], ["O", 0.5974, 0.6104, 0.7353], ["O", 0.9993, 0.2366, 0.7982], ["Ta", 0.3013, 0.3723, 0.8449], ["Ta", 0.9565, 0.4522, 0.9327], ["Ta", 0.8372, 0.0775, 0.9149], ["Ta", 0.451, 0.571, 0.9005], ["O", 0.2601, 0.6972, 0.4969], ["Ta", 0.0378, 0.544, 0.6624], ["Ta", 0.1099, 0.0056, 0.6544], ["O", 0.917, 0.2486, 0.7205], ["O", 0.9043, 0.0021, 0.4851], ["Ta", 0.3307, 0.8149, 0.7868], ["O", 0.4256, 0.6849, 0.7909], ["O", 0.3984, 0.8183, 0.9754], ["Ta", 0.1288, 0.6433, 0.5216], ["O", 0.3167, 0.2737, 0.9001], ["O", 0.6742, 0.5768, 0.6464], ["N", 0.9872, 0.386, 0.6395], ["O", 0.4686, 0.0882, 0.8865], ["N", 0.1917, 0.3039, 0.5065], ["O", 0.1608, 0.3243, 0.7343], ["Ta", 0.9281, 0.791, 0.5947], ["O", 0.7898, 0.7298, 0.7068], ["O", 0.335, 0.4189, 0.7922], ["Ta", 0.0525, 0.4026, 0.5124], ["O", 0.5414, 0.6367, 0.8598], ["N", 0.5748, 0.7911, 0.6739], ["O", 0.797, 0.7426, 0.8876], ["O", 0.5035, 0.4157, 0.8988], ["O", 0.1513, 0.2538, 0.5885], ["O", 0.6055, 0.514, 0.5507], ["O", 0.6378, 0.6039, 0.4764], ["O", 0.7971, 0.8147, 0.6293], ["O", 0.1816, 0.5291, 0.638], ["O", 0.1873, 0.7439, 0.7706], ["Ta", 0.0319, 0.2288, 0.857], ["Ta", 0.9813, 0.258, 0.6013], ["N", 0.0496, 0.5593, 0.482], ["Ta", 0.8778, 0.5103, 0.8248], ["O", 0.3322, 0.8556, 0.7325], ["O", 0.5898, 0.7362, 0.5796], ["O", 0.4512, 0.2464, 0.5207], ["Ta", 0.0167, 0.3383, 0.7543], ["O", 0.5478, 0.4694, 0.7995], ["O", 0.3121, 0.5033, 0.8746], ["O", 0.2281, 0.9121, 0.8209]]}, "definitions": "The barrier for holes is the channel's valence edge less the insulator's, and that for electrons is the insulator's conduction edge less the channel's. By our own rule, the glass's valence edge passes over one filled level for every 20 anions, which in oxides usually puts it 0.2 to 0.7 eV under the highest, and with nitrogen can put it further. Its conduction edge passes over up to as many empty levels that are spread over fewer than ten atoms.", "run_times": ["r²SCAN and HSE06 on the channel's crystal in our DFT code (8 atoms): 322 s on 16 vCPUs (Intel Xeon).", "melt, quench and vibrations of the glass with PET-MAD, 6 runs (98 atoms): 808 to 2,066 s each on 4 vCPUs (AMD EPYC, Intel Xeon).", "r²SCAN relaxation of the glass in our DFT code, 6 runs (98 atoms): 106 to 384 s each on 16 vCPUs (AMD EPYC).", "levels of the glass in our DFT code, once with HSE06 and twice with dielectric-dependent PBE0, 6 runs (98 atoms): 179 to 394 s each on 16 vCPUs (AMD EPYC).", "melt and quench of the insulator on the channel with PET-MAD, 10 runs (238 atoms): 476 to 2,633 s each on 16 vCPUs (AMD EPYC, Intel Xeon).", "r²SCAN relaxation of the stack in our DFT code, 10 runs (238 atoms): 309 to 693 s each on 16 vCPUs (AMD EPYC, Intel Xeon)."]}